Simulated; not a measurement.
{"formula": "Ga4SnS7", "space_group": "Pc", "property": "point defect", "of": {"defect": "Sn vacancy"}, "method": {"name": "HSE06 supercell at one k-point, with the atoms held where r²SCAN left them after a search in PBEsol, and corrected for its size", "program": "VASP 6.6.1, with our DFT code for the band gap and the permittivities, and pydefect 0.10.1 for the correction", "known_error": "This sort of defect wasn't checked systematically, but donors' levels deeper than 0.1 eV were 0.3 eV from measured ones on average, and anion vacancies' 0.5 eV; it binds localised holes less deeply than our study in r²SCAN, by up to 2 eV in the widest gaps."}, "notes": ["Charges from +2 to −2 were calculated, in a supercell of 48 atoms whose images lie 9.7 Å apart. There, at one mean-value k-point, away from Γ, VASP relaxed 30 defect structures with PBEsol, and then, with r²SCAN, the best at each charge that the defect held. A relaxation stops, often at its first step in the second functional, once it is predicted to gain under 4 meV more in the first or 8 meV in the second, and that gain is counted. One that runs out of steps may have up to 50 meV left. The size correction (after Kumagai and Oba) uses a static permittivity of 8 to 21 by axis.", "Only the nearest neighbours are listed, so longer bonds may be left out.", "The remaining notes are on the crystal's structure and ground state.", "The gap in r²SCAN is typically 20 to 30% too narrow, by our tests."], "caution": "Some of these results are doubtful; see the notes after them.", "values": {"host_band_gap_eV": 3.24, "stable_charges": [2, 0, -2], "further_charges_may_be_stable": true, "transition_levels": [{"charges": "+2/0", "above_valence_band_eV": 0.67, "below_conduction_band_eV": 2.57}, {"charges": "0/-2", "above_valence_band_eV": 0.97, "below_conduction_band_eV": 2.27}]}, "structure": {"cell": {"a": 7.31, "b": 6.42, "c": 12.515, "beta": 106.36}, "sites": [["Ga", "2a", 0, 0.0605, 0], ["Ga", "2a", 0.2491, 0.4251, 0.508], ["Ga", "2a", 0.3703, 0.2469, 0.2424], ["Ga", "2a", 0.5044, 0.0726, 0.0022], ["Sn", "2a", 0.8489, 0.3677, 0.1984], ["S", "2a", 0.0916, 0.0642, 0.1915], ["S", "2a", 0.2163, 0.2435, 0.9294], ["S", "2a", 0.3629, 0.4198, 0.6924], ["S", "2a", 0.4771, 0.2628, 0.4367], ["S", "2a", 0.6029, 0.0608, 0.1935], ["S", "2a", 0.7325, 0.2586, 0.9565], ["S", "2a", 0.9626, 0.2702, 0.4358]], "relaxed_in": "r²SCAN", "starting_structure": "a measured one from the Crystallography Open Database"}, "ground_state": {"method": "r²SCAN", "program": "our DFT code", "energy_above_hull_meV_per_atom": 0, "magnetic_order": "none"}, "notes_on_the_results": {"notes": ["VASP then ran HSE06 on five of the defect's structures and on the perfect cell, with the atoms held. Those are the states that were stable in r²SCAN or might become so, and the hybrid hasn't tested any other charge. The valence-band top is the perfect cell's highest level, moved by r²SCAN's step from its k-point to the true top, and the gap of 3.2 eV is HSE06's by our DFT code. These values leave out spin–orbit coupling, which hardly changes the ground state's gap.", "As the Fermi level rises through the gap, the defect's charge goes from +2 to 0, then −2. (+2/0) lies 0.67 eV above the valence-band top and 2.57 eV below the conduction-band bottom. It takes more than one electron at once, and there the charge +1 lies at most 0.67 eV higher (which is what a free hole adds to the charge of 0), so the size of any negative U isn't known. (0/−2) lies 0.97 eV above the valence-band top and 2.27 eV below the conduction-band bottom. It takes more than one electron at once, but there the charge −1 lies 0.09 eV higher, so near that a negative U isn't shown.", "Counting from the valence-band top, the study from r²SCAN's energies, in the same gap, has (+2/−1) unsettled at 0.52 eV; (−1/−2) at 1.25 eV. That study's energy at a charge of −1 isn't plain r²SCAN's, whose self-interaction tends to spread a carrier. The trapped hole's energy is taken from its orbital, as calculated in the same structure without that carrier.", "At a charge of −2, its 4 nearest S (at first 2.65 to 2.99 Å away) move by up to 0.4 Å outwards and 0.2 Å inwards. At a charge of 0, one S atom nearby moves 1.0 Å towards the site, and then has 1 S at 2.07 Å and 1 Ga at 2.32 Å, while 2 other S atoms move 0.6 to 0.7 Å. At a charge of +2, one S atom nearby moves 2.5 Å, into the empty site, and then has 2 S at 2.06 to 2.09 Å.", "With self-interaction taken out, the study in r²SCAN traps a hole 1.25 eV from the valence-band top, at a charge of −1. Methods can differ by half an eV or more on such a carrier, even on one structure.", "At a charge of +2, +1 and 0 at least one starting structure didn't settle, or rearranged the whole cell, and is left out. At a charge of 0 or above, the vacancy's holes can bond the anions around it in many ways. So further starting structures brought those anions together, or moved one towards the empty site. The most promising new structures, if any, were also relaxed in r²SCAN, and count where it finds them clearly lower. A still lower one isn't ruled out.", "The study in r²SCAN has these doubts, which the hybrid hasn't tested. With the Fermi level at the conduction-band bottom, Ga on Sn's site and a distant vacancy of Ga together cost 0.8 eV less, so there this vacancy may turn into such a pair.", "HSE06 often makes so wide a gap too narrow, by a few tenths of an eV or, in the widest, by over 2 eV, so levels may lie further from one edge or both than is given, and one just inside the true gap may be missed."]}, "run_times": {"this_property": ["Our DFT code, r²SCAN single point (24 atoms, 24 k-points): 23 s on 4 vCPUs (AMD EPYC).", "Our DFT code, HSE06 single point with band energies (24 atoms, 24 k-points, bands at 2 k-points): 3.1 min on 32 vCPUs (AMD EPYC).", "Our DFT code, r²SCAN single point with band energies (24 atoms, 36 k-points, bands at 4 k-points): 13 s on 16 vCPUs (AMD EPYC).", "Our DFT code, r²SCAN DFPT Γ-point phonons, permittivity and Born charges with their ground state (24 atoms, 36 k-points, further k-points of its own for the field's response): 2.8 min on 16 vCPUs (AMD EPYC).", "pydefect, finite-size charge corrections, 36 runs: 2 to 6 s each on 4 vCPUs (AMD EPYC), summing to 1.9 min.", "Its runs, timed or not, include those on the perfect crystal, and the semilocal search for the defect's structures."]}}